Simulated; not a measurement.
{"property": "hyperfine couplings of a paramagnetic defect, as ESR and ENDOR would see them", "host": "orthorhombic Si₂N₂O", "formula": "Si2N2O", "defect": "a vacancy of O next to a vacancy of Si", "symbol": "v_O–v_Si", "charge": 0, "spin_S": "1", "method": "Every coupling is calculated by DFT, and not measured, in the plane-wave PAW program VASP 6.6.1 (a patched build), with the tensors as in Szász, Hornos, Marsman and Gali (Phys. Rev. B 88, 075202). Each is under its method's name: the screened hybrid HSE06; DD-PBE0, an unscreened hybrid with a share of 1/ε∞ = 0.311 of exact exchange (with ε∞ from r²SCAN in our DFT code); the meta-GGA r²SCAN; or the GGA PBEsol. With less exact exchange a trapped carrier tends to spread further. The cell has 160 sites, on r²SCAN's lattice from our DFT code, with the Γ point alone, a cutoff of 400 eV and the PAW files N, O and Si_GW. The starting structure and the spin came from an earlier search over sites, shapes and spins, in r²SCAN and HSE06 in our DFT code. HSE06 relaxed it at that spin, aiming at forces under 0.05 eV/Å. Each method was then made self-consistent at that one structure and spin, from HSE06's orbitals. The contact term includes VASP's perturbative term for the core's polarisation at N and O, which VASP finds with a GGA's potential in every method. It leaves out the frozen core's polarisation at Si. No zero-field splitting is given, since this method can't give one for spins on heavier atoms or on separate anions. The calculation is scalar-relativistic, with no spin–orbit coupling, and so has no g shift and no orbital term. It has no vibrations either. Nuclear spins, moments and abundances are from EasySpin's table, after Stone (IAEA INDC(NDS)-0658 and 0650).", "lab_check": "For nuclei other than transition-metal guests' own, the method passed its check against 73 measured couplings of 45 centres: HSE06's median error in a coupling's size was 7%, with 65 within 30%. DD-PBE0's was 7%, r²SCAN's 10% and PBEsol's 19%. HSE06's median error in 16 measured quadrupole couplings' sizes was 8%, and 58 of 71 centres had the point group of their source's model. Signs weren't checked, and many of the measured values were read from abstracts or from others' tables. Another 8 measured centres have no finished calculation.", "known_error": "In tests in HSE06 on a few centres, the largest coupling of the atom with the most spin changed by up to 7% in a cell twice as large (5 centres, in SiC, AlN, Si₃N₄ and HfO₂), by up to 3% with a higher cutoff and finer grids (9 centres), and by under 1% when relaxed further (10). In the first two of those tests, weaker couplings changed by up to 11% and 6%. All of those were at the Γ point. For five more centres in smaller cells of InGaZnO₄, In₂O₃ and ZnO, three of them at a mean-value point, the higher cutoff and finer grids changed none by over 4%. In narrower gaps the spin reaches further, and the errors are larger: for Se⁺ in Si, in PBEsol, 512 sites on a mesh changed the nearest Si's coupling by about 20%, and a weaker one by over a factor of two. Each PAW file was tested on a few small radicals or free ions, against all-electron X2C in PySCF in the same functional, with the coupling's operator by our own code. Each isotope below has VASP's error in a for the worst test with s-like spin, and for the worst with pure p or d spin, whose a comes from polarisation alone, where there was such a test. Those errors are percentages of the all-electron HSE06 value, and a positive one lies on the side away from zero. With p or d spin, much of r²SCAN's and PBEsol's difference from HSE06 in a is this error in the core's treatment, so b and the atoms' spins compare the functionals more fairly. The field gradients weren't tested in that way. Quadrupole couplings of B, Zn, Ga, Ge and In may be somewhat off. Searching 61 defects again, with three times the random moves, found a lower state at 7 of their 183 stable charges (4%).", "definitions": "Couplings are for H = S·A·I, with the state's whole spin S, and include the sign of the isotope's magnetic moment. The isotropic part a is the contact term. The axial part b is half of the dipolar principal value of largest size, so an axial tensor has a + 2b along its axis and a − b across it. At g = 2, 28.0 MHz splits a line by 1 mT. Vzz is the electric field gradient's principal value of largest size, and η is |Vxx − Vyy|/|Vzz|. In the methods other than HSE06, b and Vzz are from the principal values whose axes lie nearest to HSE06's. An atom's spin is the net spin, in electrons, of all the space that is nearer to it than to any other atom, so a vacancy's is shared among its neighbours. The parts by angular momentum are those within its PAW sphere, which misses much of a diffuse orbital and can take in some of a neighbour's. Places are in Å from the defect's middle. They and the axes are in the Cartesian frame of the primitive cell below. A small v is a vacancy.", "notes": ["Another state, with S = 0, was relaxed too, and in HSE06 lies 0.04 eV above this one, which is too close to tell which is the ground state."], "structure_in_HSE06": {"in_words": "A 2-fold site of O is empty. A 4-fold site of Si is empty. The two empty sites are 1.62 Å apart.", "atoms_as_element_x_y_z_spin": ["N -1.74 1.07 0.63 0.21", "N -1.07 -1.76 0.60 0.75", "N -1.02 -0.27 -2.00 0.78", "Si 2.83 -0.26 -0.17 0.00"]}, "spin_on_all_atoms_by_element": {"HSE06": {"N": 1.92, "O": 0.02, "Si": 0.06}, "DD-PBE0": {"N": 1.93, "O": 0.02, "Si": 0.05}, "r²SCAN": {"N": 1.93, "O": 0.02, "Si": 0.05}, "PBEsol": {"N": 1.88, "O": 0.04, "Si": 0.08}}, "isotopes": {"¹⁴N": {"I": "1", "γ/2π_MHz/T": 3.078, "Q_barn": 0.02044, "natural_abundance_percent": 99.632, "tests_on_radicals": {"with s-like spin": {"all_electron_a_in_HSE06_MHz": 127, "VASP's_error_percent": {"HSE06": 2, "r²SCAN": 13, "PBEsol": 5}}, "with pure p spin": {"all_electron_a_in_HSE06_MHz": 26.2, "VASP's_error_percent": {"HSE06": 6, "r²SCAN": 67, "PBEsol": 22}}, "VASP's_error_in_b_in_HSE06_percent": 3}}, "²⁹Si": {"I": "1/2", "γ/2π_MHz/T": -8.465, "natural_abundance_percent": 4.6832, "tests_on_radicals": {"with s-like spin": {"all_electron_a_in_HSE06_MHz": -416, "VASP's_error_percent": {"HSE06": 1, "r²SCAN": -5, "PBEsol": 2}}, "with pure p spin": {"all_electron_a_in_HSE06_MHz": -145, "VASP's_error_percent": {"HSE06": 3, "r²SCAN": -15, "PBEsol": 8}}, "VASP's_error_in_b_in_HSE06_percent": -1}}, "¹⁷O": {"I": "5/2", "γ/2π_MHz/T": -5.774, "Q_barn": -0.0256, "natural_abundance_percent": 0.038, "tests_on_radicals": {"with s-like spin": {"all_electron_a_in_HSE06_MHz": -275, "VASP's_error_percent": {"HSE06": 3, "r²SCAN": 15, "PBEsol": 6}}, "with pure p spin": {"all_electron_a_in_HSE06_MHz": -58.8, "VASP's_error_percent": {"HSE06": 5, "r²SCAN": 69, "PBEsol": 19}}, "VASP's_error_in_b_in_HSE06_percent": 2}}}, "about_the_shells": "No symmetry was imposed on the runs. The approximate point group has those of the crystal's operations that keep the nearby atoms within 0.07 Å (0.2 Å in a flexible network, if its bonds match), and the main spins and their couplings within 15%, in HSE06 or on a mesh if one was run. Spins and tensors are averaged over it, since the supercell and its k-point often have less symmetry than the defect. Where they split like nuclei by more than that, the group found is too low. A shell is the nuclei of one element that lie about as far from the defect's middle and whose principal values match within about 5% of the largest, by symmetry or by chance. Its values are their mean, and its place, neighbours and axis are those of one of them. Only the defect's own atoms, those with the most spin and the most strongly coupled are given, and none that lies nearly as close to the defect's image in the next cell. The values are for one frozen structure, whose spin can be gathered on fewer atoms than ESR finds. A real centre that hops or tunnels between like distortions shows their average, and one on another of the host's sites may differ.", "approximate_point_group": "C1", "shells": [{"nucleus": "¹⁴N", "count": 1, "role": "the one with the most spin in HSE06", "place_Å": "-1.02 -0.27 -2.00", "neighbours": "2 Si at 1.69 Å", "spin_on_each_atom": {"HSE06": 0.782, "DD-PBE0": 0.805, "r²SCAN": 0.753, "PBEsol": 0.659}, "spin_in_its_sphere_in_HSE06": {"s": 0.026, "p": 0.504}, "isotropic_a_MHz": {"HSE06": 23.2, "DD-PBE0": 24.2, "r²SCAN": 33.1, "PBEsol": 18.3}, "core's_part_of_a_in_HSE06_MHz": -17.9, "axial_b_MHz": {"HSE06": 18.2, "DD-PBE0": 18.7, "r²SCAN": 17.9, "PBEsol": 15.2}, "principal_values_in_HSE06_MHz": [59.7, 5.26, 4.75], "axis_of_b_in_HSE06": "-0.14 -0.05 0.99", "quadrupole_coupling_eQVzz/h_MHz": {"HSE06": 5.24, "DD-PBE0": 5.4, "r²SCAN": 4.98, "PBEsol": 4.25}, "η_in_HSE06": 0.62}, {"nucleus": "¹⁴N", "count": 1, "place_Å": "-1.07 -1.76 0.60", "from_the_nearest_atom_with_the_most_spin_Å": 3.0, "neighbours": "2 Si at 1.70 to 1.71 Å", "spin_on_each_atom": {"HSE06": 0.753, "DD-PBE0": 0.784, "r²SCAN": 0.72, "PBEsol": 0.646}, "spin_in_its_sphere_in_HSE06": {"s": 0.025, "p": 0.488}, "isotropic_a_MHz": {"HSE06": 21.9, "DD-PBE0": 22.4, "r²SCAN": 32.1, "PBEsol": 19.6}, "core's_part_of_a_in_HSE06_MHz": -17.4, "axial_b_MHz": {"HSE06": 17.1, "DD-PBE0": 17.8, "r²SCAN": 16.4, "PBEsol": 13.4}, "principal_values_in_HSE06_MHz": [56.1, 5.64, 3.87], "axis_of_b_in_HSE06": "-0.48 0.87 -0.10", "quadrupole_coupling_eQVzz/h_MHz": {"HSE06": 4.55, "DD-PBE0": 4.8, "r²SCAN": 4.23, "PBEsol": 3.35}, "η_in_HSE06": 0.58}, {"nucleus": "¹⁴N", "count": 1, "place_Å": "-1.74 1.07 0.63", "from_the_nearest_atom_with_the_most_spin_Å": 3.04, "neighbours": "2 Si at 1.65 to 1.66 Å", "spin_on_each_atom": {"HSE06": 0.209, "DD-PBE0": 0.177, "r²SCAN": 0.241, "PBEsol": 0.295}, "spin_in_its_sphere_in_HSE06": {"s": 0.021, "p": 0.141}, "isotropic_a_MHz": {"HSE06": 27.3, "DD-PBE0": 25.5, "r²SCAN": 30.9, "PBEsol": 29.2}, "core's_part_of_a_in_HSE06_MHz": -4.52, "axial_b_MHz": {"HSE06": 4.8, "DD-PBE0": 4.11, "r²SCAN": 5.48, "PBEsol": 6.36}, "principal_values_in_HSE06_MHz": [36.9, 22.5, 22.4], "axis_of_b_in_HSE06": "-0.08 0.85 0.52", "quadrupole_coupling_eQVzz/h_MHz": {"HSE06": -1.86, "DD-PBE0": -1.71, "r²SCAN": -1.89, "PBEsol": -2.16}, "η_in_HSE06": 0.52}, {"nucleus": "²⁹Si", "count": 1, "place_Å": "-2.10 -2.90 -0.14", "from_the_nearest_atom_with_the_most_spin_Å": 3.4, "neighbours": "1 O at 1.62 Å and 3 N at 1.70 to 1.74 Å", "spin_on_each_atom": {"HSE06": 0.004, "DD-PBE0": 0.004, "r²SCAN": 0.0, "PBEsol": 0.004}, "spin_in_its_sphere_in_HSE06": {"s": -0.004, "p": -0.005, "d": 0.007}, "isotropic_a_MHz": {"HSE06": 16.7, "DD-PBE0": 17.5, "r²SCAN": 17.0, "PBEsol": 14.0}, "axial_b_MHz": {"HSE06": -0.88, "DD-PBE0": -0.91, "r²SCAN": -0.73, "PBEsol": -0.73}, "principal_values_in_HSE06_MHz": [17.9, 17.3, 15.0], "axis_of_b_in_HSE06": "0.91 0.27 0.32"}, {"nucleus": "²⁹Si", "count": 1, "place_Å": "-0.76 -1.85 -2.54", "from_the_nearest_atom_with_the_most_spin_Å": 1.69, "neighbours": "1 O at 1.63 Å and 3 N at 1.69 to 1.74 Å", "spin_on_each_atom": {"HSE06": 0.009, "DD-PBE0": 0.009, "r²SCAN": 0.005, "PBEsol": 0.009}, "spin_in_its_sphere_in_HSE06": {"s": -0.003, "p": -0.004, "d": 0.011}, "isotropic_a_MHz": {"HSE06": 15.5, "DD-PBE0": 16.2, "r²SCAN": 16.1, "PBEsol": 12.5}, "axial_b_MHz": {"HSE06": -1.28, "DD-PBE0": -1.32, "r²SCAN": -1.14, "PBEsol": -1.09}, "principal_values_in_HSE06_MHz": [16.8, 16.7, 12.9], "axis_of_b_in_HSE06": "0.06 0.99 -0.16"}, {"nucleus": "²⁹Si", "count": 1, "place_Å": "-2.08 0.95 -2.53", "from_the_nearest_atom_with_the_most_spin_Å": 1.69, "neighbours": "1 O at 1.63 Å and 3 N at 1.69 to 1.74 Å", "spin_on_each_atom": {"HSE06": 0.006, "DD-PBE0": 0.006, "r²SCAN": 0.004, "PBEsol": 0.009}, "spin_in_its_sphere_in_HSE06": {"s": -0.003, "p": -0.005, "d": 0.01}, "isotropic_a_MHz": {"HSE06": 15.6, "DD-PBE0": 16.4, "r²SCAN": 16.0, "PBEsol": 11.7}, "axial_b_MHz": {"HSE06": -1.04, "DD-PBE0": -1.06, "r²SCAN": -0.94, "PBEsol": -0.99}, "principal_values_in_HSE06_MHz": [16.8, 16.5, 13.5], "axis_of_b_in_HSE06": "-0.69 0.71 0.14"}, {"nucleus": "²⁹Si", "count": 1, "place_Å": "-0.79 -1.79 2.28", "from_the_nearest_atom_with_the_most_spin_Å": 4.55, "neighbours": "1 O at 1.64 Å and 3 N at 1.71 to 1.74 Å", "spin_on_each_atom": {"HSE06": 0.014, "DD-PBE0": 0.014, "r²SCAN": 0.012, "PBEsol": 0.018}, "spin_in_its_sphere_in_HSE06": {"s": -0.002, "p": -0.003, "d": 0.01}, "isotropic_a_MHz": {"HSE06": 9.26, "DD-PBE0": 10.6, "r²SCAN": 8.5, "PBEsol": 3.26}, "axial_b_MHz": {"HSE06": -0.97, "DD-PBE0": -0.96, "r²SCAN": -0.98, "PBEsol": -1.04}, "principal_values_in_HSE06_MHz": [10.5, 9.98, 7.31], "axis_of_b_in_HSE06": "-0.12 0.60 0.79"}, {"nucleus": "¹⁷O", "count": 1, "place_Å": "0.79 -2.14 2.51", "from_the_nearest_atom_with_the_most_spin_Å": 5.21, "neighbours": "2 Si at 1.61 to 1.64 Å", "spin_on_each_atom": {"HSE06": 0.011, "DD-PBE0": 0.011, "r²SCAN": 0.012, "PBEsol": 0.012}, "spin_in_its_sphere_in_HSE06": {"s": 0.001, "p": 0.009}, "isotropic_a_MHz": {"HSE06": -2.17, "DD-PBE0": -2.31, "r²SCAN": -2.3, "PBEsol": -1.67}, "core's_part_of_a_in_HSE06_MHz": 0.74, "axial_b_MHz": {"HSE06": -1.14, "DD-PBE0": -1.14, "r²SCAN": -1.22, "PBEsol": -1.12}, "principal_values_in_HSE06_MHz": [-4.46, -1.08, -0.97], "axis_of_b_in_HSE06": "0.51 0.19 0.84", "quadrupole_coupling_eQVzz/h_MHz": {"HSE06": -5.34, "DD-PBE0": -5.39, "r²SCAN": -5.09, "PBEsol": -5.02}, "η_in_HSE06": 0.08}], "agreement_between_methods": {"about": "Each is against HSE06. The overlap is 1 − Σ|s − s′|/Σ(|s| + |s′|) over all atoms, and is 1 where their spins are the same. The counts and the mean are over the shells above that have a principal value of 5 MHz or more in HSE06, and the mean is of the changes' sizes, in the principal value whose axis lies nearest to that of HSE06's largest.", "DD-PBE0": {"overlap_of_the_atoms'_spins": 0.97, "shells_with_the_same_sign_of_a": "7 of 7", "same_strongest_shell": true, "mean_change_in_the_largest_principal_value_percent": 6}, "r²SCAN": {"overlap_of_the_atoms'_spins": 0.96, "shells_with_the_same_sign_of_a": "7 of 7", "same_strongest_shell": true, "mean_change_in_the_largest_principal_value_percent": 8}, "PBEsol": {"overlap_of_the_atoms'_spins": 0.89, "shells_with_the_same_sign_of_a": "7 of 7", "same_strongest_shell": true, "mean_change_in_the_largest_principal_value_percent": 23}}, "host_crystal": {"space_group": "Cmc2_1", "primitive_cell_Å": ["0.0000 0.0000 4.8559", "4.4423 2.7505 0.0000", "-4.4423 2.7505 0.0000"], "supercell_matrix": [[-2, 2, 1], [-2, -2, -1], [0, -2, 1]], "nearest_image_Å": 13.5}, "run_times": ["a rough start in PBEsol or PBEsol+U, an HSE06 relaxation, and the couplings in HSE06 and then in the three other methods, in VASP (158 atoms): 4,649 s on 16 vCPUs (AMD EPYC).", "a rough start in PBEsol or PBEsol+U and an HSE06 relaxation of the other state, in VASP (158 atoms): 2,725 s on 16 vCPUs (AMD EPYC)."]}